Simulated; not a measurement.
{"formula": "RbMgInAs2", "space_group": "C2/m", "property": "effective masses", "method": {"name": "r²SCAN+rVV10 without spin–orbit coupling or phonons, as the bare bands' conductivity masses, averaged over each edge's carriers at 300 K", "program": "The DFT code and BoltzTraP2 26.3.1", "known_error": "In our tests against HSE06 with spin–orbit coupling, r²SCAN's mean masses were 8% off for the electrons of 12 semiconductors and 13% off for the holes of nine, which were mostly too light."}, "notes": ["A carrier's mass is the harmonic mean over directions.", "The distance to the next band is the least at one k-point, among the states within 0.1 eV of the edge.", "Spin–orbit coupling on its heavy atoms can change the masses markedly.", "Coordinates of k are in the reciprocal axes of the conventional cell."], "caution": "The crystal's structure or ground state is in some doubt; see the notes after the results.", "structure": {"cell": {"a": 13.965, "b": 4.396, "c": 10.025, "beta": 98.25}, "sites": [["Rb", "4i", 0.1508, 0, 0.1585], ["Mg", "4i", 0.1815, 0, 0.5687], ["In", "4i", 0.4478, 0, 0.3155], ["As", "4i", 0.1249, 0, 0.8111], ["As", "4i", 0.3709, 0, 0.5645]], "relaxed_in": "r²SCAN+rVV10", "starting_structure": "a calculated one from the Alexandria database"}, "values": {"electron_mass_mₑ": 0.17, "electron_masses_by_direction_mₑ": {"along b": 0.1, "at 5° from [101]": 0.22, "at 14° from [10−1]": 0.27}, "electron_density_of_states_mass_mₑ": 0.17, "effective_density_of_conduction_states_at_300_K_per_cm3": 1.8e+18, "conduction_bottom_at": "Γ", "distance_to_the_next_conduction_band_eV": 1.11, "hole_mass_mₑ": 0.89, "hole_masses_by_direction_mₑ": {"along b": 0.62, "at 10° from a": 0.66, "at 10° from the normal to the ab plane": 3.7}, "hole_density_of_states_mass_mₑ": 2.9, "effective_density_of_valence_states_at_300_K_per_cm3": 1.2e+20, "valence_top_at": "zone-boundary point k = (0, 0, 0.5)", "distance_to_the_next_valence_band_eV": 0.0}, "ground_state": {"method": "r²SCAN+rVV10", "program": "dft", "energy_above_hull_meV_per_atom": 12, "magnetic_order": "none"}, "notes_on_the_results": {"notes": ["The valence band comes within 0.02 eV of its top at Γ too.", "The remaining notes are on the crystal's structure and ground state.", "At its size, the gap in r²SCAN+rVV10 is typically 20 to 40% too narrow, by our tests, and can be under half the real one."]}, "run_times": {"this_property": ["r²SCAN+rVV10 single point with band energies, 6 runs (10 atoms, 96 k-points): from 7 s (bands at 56 k-points) to 23 s (bands at 258 k-points) on 16 vCPUs, summing to 89 s.", "r²SCAN+rVV10 single point with band energies (10 atoms, 96 k-points, bands at 1 k-point): 17 s on 4 vCPUs (Intel Xeon).", "BoltzTraP2, band interpolation and Boltzmann transport (10 atoms, 5 bands, 794 irreducible k-points): 22 s on 4 vCPUs (Intel Xeon).", "Together these used 26 vCPU-minutes."]}}